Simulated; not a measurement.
{"title": "Dissociative adsorption, on bare Co(0001): HfCl₄ dissociates at its bond to Cl", "sort": "dissociative adsorption", "process": "Steps of this sort occur in chemical vapour and atomic layer deposition. These molecules and this surface are one of many combinations that were calculated for comparison, and need not be a working process.", "equation": "HfCl₄ → HfCl₃* + Cl*", "notation": "A star marks what is bound to the surface.", "surface": "bare Co(0001)", "molecules": ["HfCl₄, hafnium tetrachloride"], "series": [{"series": "on several surfaces: HfCl₄ dissociates at its bond to Cl", "what_changes": "the surface", "here": "bare Co(0001)"}, {"series": "on bare Co(0001): MCl₄ dissociates at its bond to Cl", "what_changes": "the central atom M", "here": "Hf"}, {"series": "on bare Co(0001): HfL₄ dissociates at its bond to L", "what_changes": "the ligand L", "here": "Cl"}], "method": {"slab": "The slab was cut from the bulk crystal, with 4 atomic layers. The lowest 2 are held at the bulk's places. The cell has r²SCAN+rVV10's own lattice constants. For this record DFT relaxed all but the 32 held atoms of the slab's 64 (Co₆₄), in a periodic cell of 9.85 by 9.85 Å at 120° (0.84 nm²) that is 25 Å high.", "dft": "Plane-wave PAW DFT in our DFT code, with a cutoff of 510 eV (around which the plane waves fade out), a 3×3 mesh of k-points shifted from Γ by 0.5 and 0.5 of a step, Gaussian smearing of 0.2 eV and a dipole correction. Each gas is one molecule in a box, at the same cutoff. Structures were converged on r²SCAN+rVV10's own forces, to 0.03 eV/Å unless a doubt says otherwise, by our optimiser, in which a learned potential only chooses the next point. Each energy is then a single point with a search for lower electronic states, magnetic ones included. That search keeps the metal's magnetic order.", "search": "Paths were searched with the potential PET-OMat (PET-OMat-S 1.0, learned from PBE with spin), with D3(BJ) added. From 6 choices of reacting atoms it relaxed 224 poses with the bonds half made, tried to climb from 32 of them to saddles, and drove the bonds from 20 other starts, and found 39 paths, repeats included. The choices were of these sorts: over one Co atom; with the molecule's Hf brought to a Co atom bonded to nine Co, and its Cl to a Co atom bonded to nine Co; with only the ligand brought to a Co atom bonded to nine Co. A second learned potential made 179 further searches for saddles and relaxed 200 poses of the adsorbed gas. 6 of the lowest paths were then tried in DFT. The record gives one that runs downhill from the gas if there is one, and otherwise the lowest, preferring those without side reactions. Each saddle has a negative curvature in DFT, and was followed down on both sides. A lower path, or another reaction altogether, may exist. Any barrier between the gas and the path's start wasn't searched for in DFT.", "zero_point_terms": "They are harmonic, from the vibrations of 6 atoms at and around the reacting bonds, with all the others held. Each is for r²SCAN+rVV10's own states, and needn't suit a method whose value is between others."}, "known_errors": ["This sort of step missed our check against measurements. Against 10 barriers from the gas to the dissociation of H₂, CH₄ and NH₃ on elemental metals, derived from experiments, r²SCAN+rVV10 was off by 0.34 eV on average (55% of their mean size), and too low in 9. Of 24 differences over 0.3 eV between those cases, r²SCAN+rVV10 had the right sign in 24, and was off by 0.26 eV (35%) on average. Most of the references are for a rigid face, where ours relaxes. That of H₂ on Ru is on the way in from the gas, where ours is a later saddle. No precursor was checked.", "In 97 random steps of this kind, searched with one potential, a second search with twice the tries found a path more than 0.1 eV lower, or one with no barrier, in 16, where barriers averaged 0.9 eV. Three slower ones hadn't ended, and neither search can find a mechanism that wasn't among its routes.", "On our structures, mostly of non-metals, VASP's single points repeated 133 of r²SCAN+rVV10's barriers to 0.008 eV on average (1% of their mean size), and 159 reaction energies to 0.012 eV (1%). A finer k-mesh moved such values by under 0.01 eV on average (under 1%), and by 0.17 eV at most.", "Energies are electronic ones, extrapolated to no smearing, with no zero-point, thermal or entropy terms and no spin–orbit coupling. They hold for this slab and coverage, and the slab's size wasn't varied for this case."], "reacting_bonds": {"site_and_mechanism": "with only the ligand brought to a Co atom bonded to nine Co", "bonds_to_break": ["Hf65–Cl66"], "pairs_that_the_search_drew_together": ["Cl66–Co52"]}, "outcome": "One saddle was found on the path.", "values": [{"quantity": "barrier", "definition": "The energy of the saddle less that of the adsorbed complex. The path itself starts 0.05 eV above the latter, and no barrier between those two was calculated. In RPBE, another of the path's saddles or minima gives a larger value, which is the one given.", "eV": {"r²SCAN+rVV10": 0.13, "rev-vdW-DF2": 0.1, "RPBE": 0.04}, "agreement": "The slab's 2 methods with dispersion span 0.03 eV, or 23% of r²SCAN+rVV10's value.", "zero_point_term_to_add_eV": {"r²SCAN+rVV10": 0.0}}, {"quantity": "saddle's energy from the gas", "definition": "The energy of the saddle less that of the reactants apart. It's negative where the saddle lies below the gas's level.", "eV": {"r²SCAN+rVV10": -2.07, "rev-vdW-DF2": -1.75, "RPBE": 0.05}, "zero_point_term_to_add_eV": {"r²SCAN+rVV10": 0.0}}, {"quantity": "reverse barrier", "definition": "The energy of the saddle less that of the path's end.", "eV": {"r²SCAN+rVV10": 0.17, "rev-vdW-DF2": 0.1, "RPBE": 0.18}, "agreement": "The slab's 2 methods with dispersion span 0.07 eV, or 41% of r²SCAN+rVV10's value.", "zero_point_term_to_add_eV": {"r²SCAN+rVV10": 0.0}}, {"quantity": "largest rise", "definition": "Each method's own largest rise from one state to a later one, between the reactants and the products, among the states that it calculated. In r²SCAN+rVV10 it's from the adsorbed complex to the saddle.", "eV": {"r²SCAN+rVV10": 0.13, "rev-vdW-DF2": 0.1, "RPBE": 0.11}, "agreement": "The slab's 2 methods with dispersion span 0.03 eV, or 23% of r²SCAN+rVV10's value.", "zero_point_term_to_add_eV": {"r²SCAN+rVV10": 0.0}}, {"quantity": "adsorption energy", "definition": "The energy of the adsorbed complex less that of the reactants apart. It's negative where the gas binds, before it reacts. Only places near the reacting sites were searched.", "eV": {"r²SCAN+rVV10": -2.19, "rev-vdW-DF2": -1.85, "RPBE": 0.11}, "zero_point_term_to_add_eV": {"r²SCAN+rVV10": 0.0}}, {"quantity": "reaction energy", "definition": "The energy of the path's end less that of the reactants apart. It's negative where the step releases energy. The product is the minimum in which this path ends, and may not be the lowest.", "eV": {"r²SCAN+rVV10": -2.23, "rev-vdW-DF2": -1.85, "RPBE": -0.13}, "zero_point_term_to_add_eV": {"r²SCAN+rVV10": 0.01}}], "rate_constants": {"about": "log₁₀ of rates in s⁻¹ over one saddle at one site, by harmonic transition-state theory. Each takes its method's energies, and r²SCAN+rVV10's quantum vibrations of the atoms that the zero-point terms cover, with those under 50 cm⁻¹ raised to that. The spread is that of the methods with dispersion. It isn't the whole error, since tunnelling, other paths, anharmonic motion and the other atoms' entropy are left out. None is given where a barrier is too low for the theory, or from a molecule that the method binds by under 3kT. They haven't been checked against measurements, and aren't rates of growth or etching.", "tables": [{"of": "From the adsorbed complex over the saddle. The molecule can desorb instead, so this doesn't rank gases by how readily they react. In RPBE another saddle or minimum gives a larger rise, so there the step is probably slower.", "rates": [{"celsius": 100, "log10_per_second": {"r²SCAN+rVV10": 10.4, "rev-vdW-DF2": 10.7, "RPBE": null}, "spread_in_decades": 0.3}, {"celsius": 200, "log10_per_second": {"r²SCAN+rVV10": 10.8, "rev-vdW-DF2": 11.0, "RPBE": null}, "spread_in_decades": 0.2}, {"celsius": 300, "log10_per_second": {"r²SCAN+rVV10": 11.0, "rev-vdW-DF2": 11.2, "RPBE": null}, "spread_in_decades": 0.2}, {"celsius": 400, "log10_per_second": {"r²SCAN+rVV10": 11.2, "rev-vdW-DF2": 11.4, "RPBE": null}, "spread_in_decades": 0.2}]}, {"of": "Backwards from the path's end over the saddle.", "rates": [{"celsius": 100, "log10_per_second": {"r²SCAN+rVV10": 9.6, "rev-vdW-DF2": 10.6, "RPBE": 9.5}, "spread_in_decades": 1.0}, {"celsius": 200, "log10_per_second": {"r²SCAN+rVV10": 10.1, "rev-vdW-DF2": 10.8, "RPBE": 10.0}, "spread_in_decades": 0.7}, {"celsius": 300, "log10_per_second": {"r²SCAN+rVV10": 10.4, "rev-vdW-DF2": 11.0, "RPBE": 10.3}, "spread_in_decades": 0.6}, {"celsius": 400, "log10_per_second": {"r²SCAN+rVV10": 10.6, "rev-vdW-DF2": 11.1, "RPBE": 10.6}, "spread_in_decades": 0.5}]}]}, "notes": ["A separate search over sites and conformers found no product of this equation alone that lies more than 0.05 eV below this path's.", "In the potential, 5 of the 39 paths that were found reached the product with no saddle."], "states": {"about": "All of these are r²SCAN+rVV10's, unless a key names another method. An atom's number is its place in the cell, and a bonded neighbour is any atom within about 1.3 times the sum of the covalent radii, which at a saddle can be a mere contact. Energies count from the surface before the step, with any arriving gas far away. An imaginary wavenumber is from DFT's curvature along a direction that the optimiser's model gave, so its size is a lower limit. Atoms' moments are Hirshfeld's. Where a molecule has no bound empty level, its LUMO is a state of its box. A d band's centre is taken from 10 eV below the Fermi level to 5 eV above. The dipole is the whole cell's, and is positive where its positive end is on top.", "in_order": [{"state": "the surface before the step", "is": "a minimum", "bonded_neighbours_Å": {"Co52": "9 Co at 2.39 to 2.46"}, "bader_charges_e": {"Co52": -0.02}, "moments_muB": {"cell": 114.57, "Co52": 1.8}, "work_function_eV": 5.11, "d_band_centres_from_the_fermi_level_eV": {"Co52": -1.72}, "cell's_moment_by_method_muB": {"r²SCAN+rVV10": 114.6, "rev-vdW-DF2": 106.6, "RPBE": 107.5}, "dipole_e_Å": 0.02}, {"state": "the arriving gas", "is": "a molecule of HfCl₄", "lengths_Å": {"Hf65–Cl66": 2.3}, "bonded_neighbours_Å": {"Hf65": "Cl69 2.30, Cl66 2.30, Cl68 2.30, Cl67 2.30", "Cl66": "Hf65 2.30"}, "bader_charges_e": {"Hf65": 2.39, "Cl66": -0.6}, "homo_lumo_gap_eV": {"r²SCAN+rVV10": 5.88}}, {"state": "the adsorbed complex", "is": "a minimum off the path, the lowest that was found with the gas whole, which may lie at another site", "energy_eV": -2.19, "lengths_Å": {"Hf65–Cl66": 2.45, "Hf65–Co51": 2.31, "Cl69–Co62": 2.53}, "bonded_neighbours_Å": {"Co51": "9 Co at 2.28 to 2.50, Hf65 2.31", "Co62": "9 Co at 2.41 to 2.48, Cl69 2.53, Hf65 3.19", "Hf65": "Co51 2.31, Co50 3.13, Co52 3.14, Co62 3.19, Co63 3.19, Co55 3.20, Co56 3.21, Cl68 2.45, Cl66 2.45, Cl67 2.50, Cl69 2.55", "Cl66": "Hf65 2.45, Co52 2.53", "Cl69": "Co62 2.53, Co63 2.53, Hf65 2.55"}, "bader_charges_e": {"Co51": -0.48, "Co62": 0.1, "Hf65": 2.03, "Cl66": -0.65, "Cl69": -0.64, "sum over the atoms from the gas": -0.55}, "moments_muB": {"cell": 114.42, "Co51": 1.3, "Co62": 1.79, "Hf65": -0.34, "Cl66": -0.01, "Cl69": 0.05}, "work_function_eV": 4.82, "dipole_e_Å": 0.16, "other_bonds_since_the_reactants": "Co50–Hf65, Co50–Cl68, Co51–Hf65, Co52–Hf65, Co55–Hf65, Co55–Cl67, Co56–Hf65, Co56–Cl67 and 4 more formed"}, {"state": "the path's start", "is": "a minimum", "energy_eV": -2.14, "lengths_Å": {"Hf65–Cl66": 2.46, "Cl66–Co52": 2.49}, "bonded_neighbours_Å": {"Co52": "9 Co at 2.43 to 2.52, Cl66 2.49, Hf65 3.01", "Hf65": "Cl68 2.36, Cl67 2.45, Cl66 2.46, Cl69 2.65, Co63 2.38, Co52 3.01, Co64 3.10, Co51 3.18", "Cl66": "Hf65 2.46, Co52 2.49"}, "bader_charges_e": {"Co52": 0.07, "Hf65": 2.09, "Cl66": -0.64, "sum over the atoms from the gas": -0.45}, "moments_muB": {"cell": 114.48, "Co52": 1.76, "Hf65": -0.29, "Cl66": 0.0}, "work_function_eV": 5.17, "dipole_e_Å": 0.0, "other_bonds_since_the_reactants": "Co51–Hf65, Co51–Cl69, Co52–Hf65, Co62–Cl69, Co63–Hf65, Co64–Hf65 and Co64–Cl67 formed"}, {"state": "the saddle", "is": "a saddle", "energy_eV": -2.07, "lengths_Å": {"Hf65–Cl66": 2.62, "Cl66–Co52": 2.39}, "imaginary_wavenumber_per_cm": 38, "bonded_neighbours_Å": {"Co52": "9 Co at 2.37 to 2.51, Cl66 2.39, Hf65 2.87", "Hf65": "Cl68 2.35, Cl67 2.47, Cl69 2.51, Cl66 2.62, Co63 2.42, Co52 2.87, Co51 3.06, Co64 3.06", "Cl66": "Co52 2.39, Hf65 2.62"}, "bader_charges_e": {"Co52": 0.03, "Hf65": 2.08, "Cl66": -0.63, "sum over the atoms from the gas": -0.46}, "moments_muB": {"cell": 114.42, "Co52": 1.7, "Hf65": -0.3, "Cl66": 0.03}, "work_function_eV": 5.21, "dipole_e_Å": -0.03, "other_bonds_since_the_reactants": "Co51–Hf65, Co51–Cl69, Co63–Hf65, Co64–Hf65 and Co64–Cl67 formed"}, {"state": "the path's end", "is": "a minimum", "energy_eV": -2.23, "lengths_Å": {"Hf65–Cl66": 3.96, "Cl66–Co52": 2.37}, "bonded_neighbours_Å": {"Co52": "Cl66 2.37, 9 Co at 2.41 to 2.53", "Hf65": "Cl69 2.35, Cl67 2.36, Cl68 2.38, Co63 2.36, Co58 3.13, Co64 3.27, Co59 3.30", "Cl66": "Co53 2.31, Co56 2.35, Co52 2.37"}, "bader_charges_e": {"Co52": 0.12, "Hf65": 2.07, "Cl66": -0.56, "sum over the atoms from the gas": -0.4}, "moments_muB": {"cell": 114.47, "Co52": 1.81, "Hf65": -0.24, "Cl66": 0.09}, "work_function_eV": 4.97, "dipole_e_Å": 0.08, "other_bonds_since_the_reactants": "Co53–Cl66, Co56–Cl66, Co58–Hf65, Co58–Cl68, Co59–Hf65, Co63–Hf65 and Co64–Hf65 formed"}]}, "structures": {"about": "Positions in Å of the reacting groups and the atoms that hold them, with the vacuum along +z. The slab is periodic in its plane, so two bonded atoms may be printed a cell apart. The minima and saddles are r²SCAN+rVV10's.", "the path's start": "Co51 -1.23 4.98 12.03; Co52 -2.44 7.12 12.08; Co53 -1.23 9.27 11.98; Co56 0.01 7.11 11.98; Co58 -4.92 2.86 12.01; Co59 -6.16 4.96 11.98; Co62 -2.49 2.85 12.09; Co63 -3.71 4.96 11.84; Co64 -4.94 7.10 12.11; Hf65 -3.55 5.27 14.19; Cl66 -1.96 7.12 14.52; Cl67 -5.37 6.89 14.51; Cl68 -4.60 3.56 15.42; Cl69 -1.39 3.74 14.12", "the saddle": "Co51 -1.23 4.95 12.05; Co52 -2.44 7.12 11.99; Co53 -1.25 9.27 12.02; Co56 0.00 7.11 12.03; Co58 -4.93 2.86 12.00; Co59 -6.15 4.97 11.99; Co62 -2.50 2.85 12.00; Co63 -3.72 4.96 11.89; Co64 -4.93 7.11 12.13; Hf65 -3.33 5.53 14.21; Cl66 -1.63 7.53 14.20; Cl67 -5.00 7.31 14.54; Cl68 -4.50 3.97 15.51; Cl69 -1.19 4.23 14.37", "the path's end": "Co51 -1.25 4.95 12.05; Co52 -2.49 7.08 12.05; Co53 -1.25 9.28 12.03; Co56 0.03 7.10 12.06; Co58 -4.92 2.86 12.13; Co59 -6.17 4.99 11.95; Co62 -2.47 2.85 11.96; Co63 -3.69 4.99 11.86; Co64 -4.93 7.10 12.10; Hf65 -3.78 4.89 14.22; Cl66 -1.22 7.89 13.88; Cl67 -4.88 6.86 14.92; Cl68 -5.06 2.96 14.74; Cl69 -1.58 4.54 14.99"}, "run_times": ["search for the step's paths with the learned potential PET-OMat and D3(BJ) (69 atoms): 1,797 s on 16 vCPUs (AMD EPYC).", "first guesses at the step's saddles with the learned potential PET-OMat and D3(BJ) (69 atoms): 202 s on 16 vCPUs (AMD EPYC).", "searches for saddles and their ends with a learned potential, and not DFT, 3 runs (69 atoms): 20 to 121 s each on one shared H100.", "turning groups about their bonds, with no energies: 2 s on 4 vCPUs (AMD EPYC).", "relaxations with a learned potential, and not DFT, 2 runs (69 atoms): 24 to 49 s each on one shared H100.", "checks of the proposed structures with the learned potential PET-OMat and D3(BJ), 2 runs (69 atoms): 20 to 39 s each on 8 vCPUs (AMD EPYC).", "r²SCAN+rVV10 relaxation in our DFT code, with the learned potential PET-OMat choosing the steps, 9 runs (64 to 69 atoms): 420 to 2,111 s each on 16 vCPUs (AMD EPYC, Intel Xeon).", "r²SCAN+rVV10 single point in our DFT code, with a search for lower electronic states, 12 runs (64 to 69 atoms): 363 to 656 s each on 16 vCPUs (AMD EPYC).", "r²SCAN+rVV10 relaxation of a molecule in our DFT code, with the learned potential PET-MAD choosing the steps (5 atoms): 16 s on 8 vCPUs (AMD EPYC).", "r²SCAN+rVV10 single point of a molecule in our DFT code, with a search for lower electronic states (5 atoms): 28 s on 8 vCPUs (AMD EPYC).", "r²SCAN+rVV10 search for saddles and their ends in our DFT code, with the learned potential PET-OMat choosing the steps (69 atoms): 11,203 s on 16 vCPUs (AMD EPYC).", "search for the lowest product with the learned potential PET-OMat and D3(BJ) (69 atoms): 121 s on 16 vCPUs (Intel Xeon).", "rev-vdW-DF2 single point of a molecule in our DFT code, with a search for lower electronic states (5 atoms): 20 s on 8 vCPUs (AMD EPYC).", "RPBE single point of a molecule in our DFT code, with a search for lower electronic states (5 atoms): 10 s on 8 vCPUs (AMD EPYC).", "rev-vdW-DF2 single point in our DFT code, with a search for lower electronic states (64 atoms): 199 s on 16 vCPUs (AMD EPYC).", "RPBE single point in our DFT code, with a search for lower electronic states (64 atoms): 207 s on 16 vCPUs (AMD EPYC).", "rev-vdW-DF2 single points on 4 structures in our DFT code, with a search for lower electronic states (69 atoms): 782 s on 16 vCPUs (AMD EPYC).", "RPBE single points on 4 structures in our DFT code, with a search for lower electronic states (69 atoms): 619 s on 16 vCPUs (AMD EPYC).", "r²SCAN+rVV10 force constants by finite differences in our DFT code, 5 runs (64 to 69 atoms): 663 to 3,177 s each on 16 vCPUs (AMD EPYC).", "r²SCAN+rVV10 force constants by finite differences in our DFT code (5 atoms): 83 s on 8 vCPUs (AMD EPYC)."]}